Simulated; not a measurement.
{"formula": "BiMnO3", "space_group": "Pnma", "property": "band gap and magnetic moments under pressure", "method": {"name": "r²SCAN+U (U = 1.7 eV on Mn), from cells of slightly less and more volume with the shape and atoms relaxed, at 0 K", "program": "dft", "known_error": "In our tests of r²SCAN on nine mostly stiff crystals without moments, the gap's dE/d ln V was on average 1.0 eV from the measured one and its dE/dP 7 meV per GPa, though a soft crystal's error per GPa can be many times that, and those tests say nothing of a magnet's slopes."}, "notes": ["The slopes leave out spin–orbit coupling, which can change them.", "The remaining notes are on the crystal's structure and ground state.", "In our tests on oxides, the gap in r²SCAN with a U missed measured ones by 0.5 eV on average, and was about as often too wide as too narrow.", "r²SCAN+U can choose the wrong magnetic order, or give one to a crystal that really has none."], "values": {"gap_slope_with_pressure_meV_per_GPa": -41.8, "gap_slope_with_log_volume_eV": 6.22, "least_direct_gap_slope_with_log_volume_eV": 6.11, "log_moment_slope_with_log_volume": 0.23, "hydrostatic_bulk_modulus_GPa": 149}, "structure": {"cell": {"a": 5.671, "b": 7.669, "c": 5.569}, "sites": [["Bi", "4c", 0.0389, 0.25, 0.4972], ["Mn", "4a", 0, 0, 0], ["O", "4c", 0.4715, 0.25, 0.6014], ["O", "8d", 0.2116, 0.5457, 0.6713]], "relaxed_in": "r²SCAN+U (U = 1.7 eV on Mn)", "starting_structure": "a calculated one from the Materials Project"}, "ground_state": {"method": "r²SCAN+U", "program": "dft", "energy_above_hull_meV_per_atom": 32, "band_gap_eV": 0.42, "band_gap_with_spin_orbit_eV": 0.41, "magnetic_order": "ferromagnetic"}, "notes_on_the_results": {"notes": ["With 2% less and more volume (steps of 0.02 in ln V), and the shape and atoms relaxed, in the same magnetic order, the pressure changes by +3.17 and −2.77 GPa, which is a bulk modulus of 149 GPa. Each 1% of volume changes a by 0.38%, b by 0.18% and c by 0.43%.", "The r²SCAN+U gap changes by −123 meV when squeezed and by +126 meV when stretched, so dE/d ln V is 6.22 eV and dE/dP is −41.8 meV per GPa.", "The least direct gap changes by −120 meV when squeezed and by +124 meV when stretched, so its dE/d ln V is 6.11 eV and its dE/dP is −41.1 meV per GPa.", "The integral of the spin density's size, which is 0.85 μB per atom, changes by −0.46% when squeezed and by +0.48% when stretched, so d ln m/d ln V is 0.23. The net moment doesn't change.", "The remaining notes are on the crystal's structure and ground state.", "Another structure of this formula, one from the Materials Project in space group C2/c, lies 11 meV per atom below the crystal."]}, "run_times": {"this_property": ["r²SCAN+U relaxation in a fixed cell, 6 runs (20 atoms, 150 k-points, spin-polarised): from 15 s (2 steps) to 53 s (6 steps) on 16 vCPUs (AMD EPYC), summing to 3.9 min.", "r²SCAN+U single point with band energies, 3 runs (20 atoms, 150 k-points, spin-polarised): from 22 s to 24 s (both of those: bands at 51 k-points) on 16 vCPUs (AMD EPYC), summing to 69 s.", "Together these used 80 vCPU-minutes."]}}